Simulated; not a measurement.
{"formula": "BaMg7Al5", "space_group": "Imm2", "property": "optical response and colour of a metal", "method": {"name": "r²SCAN", "program": "dft", "known_error": "In our tests on 21 metals, its reflectance near 633 nm missed the measured one by 4 percentage points in the median, but by 19 to 28 in copper, TiN and AuAl₂, and in an earlier test by 38 in VN."}, "notes": ["The spectrum is that of independent particles, without local fields or spin–orbit coupling. The free electrons' damping isn't calculated, but taken as 0.1 eV. The transitions between bands are smeared by 0.1 eV, and their lifetimes, which would smooth peaks and dips, are left out.", "A reflectance is a flat surface's at normal incidence, and the colour is that of its mirror reflection in daylight. They and ε are means over polarisations. The film is free-standing and has that mean ε, and the sunlight is AM1.5G. The sphere is far smaller than the wavelength, and a value for a range is a mean over photon energy.", "The lowest plasmon is taken as the first energy at which ε₁ rises through zero with an ε₂ under 2, or under 5 if that zero is sharp. The strongest peak of energy loss can lie far higher. Over 8 eV ε₁ often grazes zero, so the plasmon can be many eV wide, and another zero could have counted. Its energy hasn't been tested against measurement."], "structure": {"cell": {"a": 5.663, "b": 10.002, "c": 10.031}, "sites": [["Ba", "2a", 0, 0, 0], ["Mg", "2a", 0, 0, 0.3485], ["Mg", "2a", 0, 0, 0.6427], ["Mg", "2b", 0, 0.5, 0.2704], ["Mg", "4d", 0, 0.2845, 0.497], ["Mg", "4d", 0, 0.3539, 0.9939], ["Al", "2b", 0, 0.5, 0.7217], ["Al", "8e", 0.2493, 0.2542, 0.7466]], "relaxed_in": "r²SCAN", "starting_structure": "a calculated one from the Alexandria database"}, "values": {"unscreened_plasma_energy_of_free_electrons_eV": 4.87, "least_unscreened_plasma_energy_over_polarisations_eV": 3.91, "polarisation_of_plasmon_and_onset": "along a", "lowest_plasmon_eV": 11.8, "interband_onset_eV": null, "reflectance_percent": {"450 nm": 77, "550 nm": 77, "633 nm": 77, "650 nm": 77}, "permittivity_at_633_nm": {"ε1": -23, "ε2": 23}, "interband_ε2": {"0.5 eV": 127, "0.75 eV": 90, "1 eV": 64, "1.25 eV": 48, "1.5 eV": 37, "2 eV": 22, "3 eV": 8.5, "5 eV": 2.1}, "plasmonic_quality_−ε1/ε2_at_633_nm": 1.0, "colour_CIELAB": {"L*": 90, "a*": 0, "b*": 0, "C*": 0}, "sunlight_absorbed_by_an_opaque_piece_percent": 22, "daylight_through_a_10_nm_film_percent": 17, "width_of_hyperbolic_range_eV": 0.0, "absorption_of_a_small_sphere_in_water_um2_per_um3": {"400 to 700 nm": 9.4, "700 to 1350 nm": 2.4}, "mean_interband_ε2_from_800_to_2500_nm": 69}, "ground_state": {"method": "r²SCAN", "program": "dft", "energy_above_hull_meV_per_atom": 22, "magnetic_order": "none"}, "notes_on_the_results": {"notes": ["The free electrons' plasma energy is 4.87 eV (5.9 along a, 4.6 along b and 3.9 along c). The plasmon is given for light polarised along a, where the crystal conducts best. With the transitions between bands, the lowest plasmon lies at 11.80 eV, where that polarisation's ε₁ rises through zero and ε₂, with the free electrons' part, is 0.11.", "For light polarised along a, the ε₂ of the transitions between bands is already over 1 at 0.3 eV, the lowest energy that is looked at, so no onset is given. A clear window, in which it stays under 1 just above the plasmon, is looked for only where the plasmon lies under 5 eV.", "At 633 nm, depending on the polarisation, it reflects 80% along a, 77% along b and 74% along c, a contrast of 6 points.", "The absorption of a small sphere of it in water has no strong, clear peak between 0.5 and 5 eV, but rises to 151 μm² per μm³ by 5 eV. The sphere's plasmon needs ε₁ near −3.5 and a small ε₂."]}, "run_times": {"this_property": ["r²SCAN single point with independent-particle optics (13 atoms, 256 k-points, 128-point k-mesh for the optics, 135 bands, k·p interpolation between the k-points): 3.2 min on 4 vCPUs (AMD EPYC)."]}}